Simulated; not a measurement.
{"material": "CoAl(110) on CoSi(001) (FeSi structure)", "family": "metal films on silicides and a germanide", "design": {"metal": "CoAl(110)", "substrate": "CoSi(001)"}, "interface": "CoAl(110) on CoSi(001) (FeSi structure)", "metal_structure": "caesium chloride", "model": "A clean film on a clean face, at 0 K. It is strained to a common cell with at least six of its atoms to a layer, and never to a smaller one or a multiple of that, even where the two lattices match, so it usually meets the face at many different sites. The work of adhesion is the work to part them, or twice the metal's surface energy if that is less. The contact angle follows from it by the Young–Dupré equation.", "method": "r²SCAN+rVV10 with PAW at 450 eV, in the DFT code. The learned potential PET-MAD searched for the face's reconstruction and the film's placing, and DFT relaxed the lowest that it found, with the ceramic's lower half held and the film's outer layers rigid. There is no dipole correction. Each material's crystal and surface energy, and an insulator's band edges, were calculated once beforehand, and aren't among this design's timed runs.", "check_against_measurements": {"summary": "No measurement of wetting was found for these crystals, so the values are unchecked. On insulating oxides and halides, the same method's changes were 0.73 J/m² off, against 0.84 for predicting none.", "properties": {}}, "warnings": ["The film is perfectly ordered, and none of its elements is let gather at a face. Its contact angle is only formal."], "work_of_adhesion_J_per_m2": 3.49, "work_to_part_J_per_m2": 3.49, "work_to_part_before_sides_relax_J_per_m2": 3.95, "work_to_part_by_PET_MAD_J_per_m2": 2.98, "given_back_as_sides_relax_J_per_m2": {"film": 0.32, "ceramic": 0.14}, "contact_angle_degrees": 72, "metal_surface_energy_J_per_m2": 2.67, "ceramic_surface_energy_mean_of_both_faces_J_per_m2": 2.4, "first_layer_above_highest_ceramic_atom_angstrom": 1.91, "first_layer_to_nearest_ceramic_atom": {"Al–Co": {"least_angstrom": 2.25, "mean_angstrom": 2.52, "film_atoms": 10, "film_atoms_near_the_least": 7, "near_means_within_angstrom": 0.35}, "Al–Si": {"least_angstrom": 2.39, "mean_angstrom": 2.61, "film_atoms": 10, "film_atoms_near_the_least": 8, "near_means_within_angstrom": 0.35}, "Co–Co": {"least_angstrom": 2.24, "mean_angstrom": 2.6, "film_atoms": 10, "film_atoms_near_the_least": 5, "near_means_within_angstrom": 0.35}, "Co–Si": {"least_angstrom": 2.22, "mean_angstrom": 2.42, "film_atoms": 10, "film_atoms_near_the_least": 8, "near_means_within_angstrom": 0.35}}, "in_the_top_angstrom_of_a_cell_of_the_bare_face": "2 Si and 2 Co", "area_angstrom2": 114.9, "film_principal_strains": [0.0417, -0.0179], "angle_as_laid_between_film_shortest_in_plane_bond_and_face_shortest_repeat_degrees": 10.3, "k_mesh": [3, 2, 1], "crystals": ["CoSi is indexed in P213, with a = 4.376 Å, as DFT relaxed it. It started from the Crystallography Open Database's entry 1010036, which PET-MAD relaxed first.", "CoAl is indexed in Pm-3m, with a = 2.818 Å, as DFT relaxed it. It started from the Materials Project's entry mp-284, which PET-MAD relaxed first."], "structure_relaxed_by_PET_MAD": {"cell_angstrom": [[4.376, 8.751, 0.0], [-8.751, 8.751, 0.0], [0.0, 0.0, 26.257]], "elements": ["Co", "Co", "Co", "Co", "Co", "Co", "Si", "Si", "Si", "Si", "Si", "Si", "Si", "Si", "Si", "Si", "Si", "Si", "Co", "Co", "Co", "Co", "Co", "Co", "Co", "Co", "Co", "Co", "Co", "Co", "Si", "Si", "Si", "Si", "Si", "Si", "Si", "Si", "Si", "Si", "Si", "Si", "Co", "Co", "Co", "Co", "Co", "Co", "Co", "Co", "Co", "Co", "Co", "Co", "Si", "Si", "Si", "Si", "Si", "Si", "Si", "Si", "Si", "Si", "Si", "Si", "Co", "Co", "Co", "Co", "Co", "Co", "Co", "Co", "Co", "Co", "Co", "Co", "Si", "Si", "Si", "Si", "Si", "Si", "Si", "Si", "Si", "Si", "Si", "Si", "Co", "Co", "Co", "Co", "Co", "Co", "Al", "Al", "Al", "Al", "Al", "Al", "Al", "Al", "Al", "Al", "Co", "Co", "Co", "Co", "Co", "Co", "Co", "Co", "Co", "Co", "Al", "Al", "Al", "Al", "Al", "Al", "Al", "Al", "Al", "Al", "Co", "Co", "Co", "Co", "Co", "Co", "Co", "Co", "Co", "Co", "Al", "Al", "Al", "Al", "Al", "Al", "Al", "Al", "Al", "Al", "Co", "Co", "Co", "Co", "Co", "Co", "Co", "Co", "Co", "Co", "Al", "Al", "Al", "Al", "Al", "Al", "Al", "Al", "Al", "Al", "Co", "Co", "Co", "Co", "Co", "Co", "Co", "Co", "Co", "Co"], "positions_angstrom": [[-0.494, 6.984, 5.547], [-0.494, 11.359, 5.547], [-4.87, 6.984, 5.547], [-4.87, 11.359, 5.547], [-4.87, 15.735, 5.547], [-0.494, 2.608, 5.547], [-2.69, 6.176, 5.5], [-2.69, 10.552, 5.5], [-2.69, 14.927, 5.5], [-7.066, 10.552, 5.5], [1.685, 6.176, 5.5], [1.685, 10.552, 5.5], [-0.43, 4.792, 6.126], [-0.43, 9.167, 6.126], [-0.43, 13.543, 6.126], [-4.805, 9.167, 6.126], [-4.805, 13.543, 6.126], [3.946, 9.167, 6.126], [-2.654, 8.328, 6.346], [-2.654, 12.703, 6.346], [-7.03, 8.328, 6.346], [1.721, 3.952, 6.346], [1.721, 8.328, 6.346], [-2.654, 3.952, 6.346], [-1.749, 6.091, 7.622], [-1.749, 10.467, 7.622], [-1.749, 14.842, 7.622], [-6.125, 10.467, 7.622], [2.627, 6.091, 7.622], [2.627, 10.467, 7.622], [-3.975, 6.967, 7.635], [-3.975, 11.342, 7.635], [-3.975, 15.718, 7.635], [0.401, 2.591, 7.635], [0.401, 6.967, 7.635], [0.401, 11.342, 7.635], [-1.778, 8.342, 8.458], [-1.778, 12.717, 8.458], [-6.154, 8.342, 8.458], [-6.154, 12.717, 8.458], [2.598, 8.342, 8.458], [-1.778, 3.966, 8.458], [-3.92, 4.831, 8.503], [-3.92, 9.207, 8.503], [-3.92, 13.583, 8.503], [-8.296, 9.207, 8.503], [0.456, 4.831, 8.503], [0.456, 9.207, 8.503], [-0.46, 7.031, 9.764], [-0.457, 11.393, 9.76], [-4.842, 7.01, 9.772], [-4.846, 11.396, 9.744], [-4.861, 15.782, 9.74], [-0.466, 2.654, 9.761], [-2.586, 6.143, 9.851], [-2.596, 10.508, 9.82], [-2.629, 14.898, 9.888], [-6.998, 10.516, 9.828], [1.766, 6.143, 9.872], [1.784, 10.513, 9.83], [-0.4, 4.788, 10.682], [-0.376, 9.13, 10.674], [-4.808, 4.811, 10.634], [-4.798, 9.147, 10.593], [-4.778, 13.544, 10.645], [-0.367, 0.371, 10.677], [-2.634, 8.259, 10.693], [-2.651, 12.641, 10.654], [-7.022, 8.238, 10.702], [1.712, 3.892, 10.681], [1.735, 8.242, 10.762], [-2.642, 3.93, 10.668], [-1.68, 6.142, 11.998], [-1.707, 10.474, 11.923], [-6.126, 6.12, 12.05], [-6.103, 10.475, 11.899], [2.712, 6.08, 11.984], [-1.683, 1.753, 11.915], [-3.911, 6.974, 12.148], [-3.965, 11.298, 12.03], [-3.98, 15.628, 12.758], [0.425, 2.607, 12.18], [0.488, 6.995, 12.405], [0.441, 11.371, 12.005], [-1.69, 8.376, 12.83], [-1.704, 12.612, 12.73], [-5.99, 8.354, 12.766], [-6.145, 12.642, 12.791], [2.748, 8.428, 12.831], [-1.855, 3.908, 12.859], [-3.99, 4.836, 12.79], [-3.914, 9.202, 12.715], [-3.924, 13.364, 12.809], [-8.159, 9.161, 12.84], [0.446, 4.78, 12.846], [0.544, 9.295, 12.866], [2.282, 15.344, 14.704], [0.056, 11.044, 14.696], [1.024, 18.072, 14.907], [-1.117, 13.744, 14.829], [-4.715, 11.986, 14.798], [-2.596, 16.366, 14.924], [-6.011, 14.58, 14.639], [-3.834, 18.995, 14.882], [-7.384, 17.158, 14.926], [-5.042, 21.558, 14.937], [-0.99, 8.815, 14.899], [1.335, 13.144, 14.914], [-2.373, 11.617, 14.654], [-0.231, 15.962, 14.449], [-3.583, 14.244, 14.923], [-1.442, 18.48, 14.673], [-4.963, 16.76, 14.819], [-2.698, 21.163, 14.856], [-6.276, 19.328, 14.665], [-4.031, 23.739, 14.864], [-0.338, 7.541, 16.813], [1.878, 11.886, 16.793], [-1.642, 10.229, 16.764], [0.558, 14.589, 16.755], [-2.931, 12.818, 16.773], [-0.758, 17.196, 16.75], [-4.286, 15.464, 16.822], [-2.053, 19.818, 16.774], [-5.594, 18.08, 16.781], [-3.363, 22.457, 16.81], [1.648, 16.745, 16.788], [-0.525, 12.379, 16.778], [0.322, 19.396, 16.786], [-1.842, 15.02, 16.803], [-5.346, 13.271, 16.801], [-3.168, 17.656, 16.836], [-6.661, 15.877, 16.797], [-4.469, 20.242, 16.829], [0.749, 9.762, 16.821], [2.951, 14.121, 16.823], [2.305, 15.446, 18.764], [0.117, 11.07, 18.764], [0.992, 18.072, 18.764], [-1.196, 13.696, 18.764], [-4.696, 11.946, 18.764], [-2.508, 16.321, 18.764], [-6.009, 14.571, 18.764], [-3.821, 18.947, 18.764], [-7.322, 17.196, 18.764], [-5.134, 21.572, 18.764], [-0.977, 8.883, 18.764], [1.211, 13.258, 18.764], [-2.29, 11.508, 18.764], [-0.102, 15.884, 18.764], [-3.602, 14.133, 18.764], [-1.414, 18.509, 18.764], [-4.915, 16.759, 18.764], [-2.727, 21.134, 18.764], [-6.228, 19.384, 18.764], [-4.04, 23.76, 18.764], [-0.321, 7.57, 20.757], [1.867, 11.946, 20.757], [-1.633, 10.195, 20.757], [0.555, 14.571, 20.757], [-2.946, 12.821, 20.757], [-0.758, 17.196, 20.757], [-4.259, 15.446, 20.757], [-2.071, 19.822, 20.757], [-5.571, 18.072, 20.757], [-3.384, 22.447, 20.757], [1.648, 16.759, 20.757], [-0.539, 12.383, 20.757], [0.336, 19.384, 20.757], [-1.852, 15.008, 20.757], [-5.353, 13.258, 20.757], [-3.165, 17.634, 20.757], [-6.665, 15.884, 20.757], [-4.478, 20.259, 20.757], [0.773, 9.758, 20.757], [2.961, 14.133, 20.757]]}, "structure_relaxed_by_DFT": {"cell_angstrom": [[4.376, 8.751, 0.0], [-8.751, 8.751, 0.0], [0.0, 0.0, 26.257]], "elements": ["Co", "Co", "Co", "Co", "Co", "Co", "Si", "Si", "Si", "Si", "Si", "Si", "Si", "Si", "Si", "Si", "Si", "Si", "Co", "Co", "Co", "Co", "Co", "Co", "Co", "Co", "Co", "Co", "Co", "Co", "Si", "Si", "Si", "Si", "Si", "Si", "Si", "Si", "Si", "Si", "Si", "Si", "Co", "Co", "Co", "Co", "Co", "Co", "Co", "Co", "Co", "Co", "Co", "Co", "Si", "Si", "Si", "Si", "Si", "Si", "Si", "Si", "Si", "Si", "Si", "Si", "Co", "Co", "Co", "Co", "Co", "Co", "Co", "Co", "Co", "Co", "Co", "Co", "Si", "Si", "Si", "Si", "Si", "Si", "Si", "Si", "Si", "Si", "Si", "Si", "Co", "Co", "Co", "Co", "Co", "Co", "Al", "Al", "Al", "Al", "Al", "Al", "Al", "Al", "Al", "Al", "Co", "Co", "Co", "Co", "Co", "Co", "Co", "Co", "Co", "Co", "Al", "Al", "Al", "Al", "Al", "Al", "Al", "Al", "Al", "Al", "Co", "Co", "Co", "Co", "Co", "Co", "Co", "Co", "Co", "Co", "Al", "Al", "Al", "Al", "Al", "Al", "Al", "Al", "Al", "Al", "Co", "Co", "Co", "Co", "Co", "Co", "Co", "Co", "Co", "Co", "Al", "Al", "Al", "Al", "Al", "Al", "Al", "Al", "Al", "Al", "Co", "Co", "Co", "Co", "Co", "Co", "Co", "Co", "Co", "Co"], "positions_angstrom": [[-0.494, 6.984, 5.547], [-0.494, 11.359, 5.547], [-4.87, 6.984, 5.547], [-4.87, 11.359, 5.547], [-4.87, 15.735, 5.547], [-0.494, 2.608, 5.547], [-2.69, 6.176, 5.5], [-2.69, 10.552, 5.5], [-2.69, 14.927, 5.5], [-7.066, 10.552, 5.5], [1.685, 6.176, 5.5], [1.685, 10.552, 5.5], [-0.43, 4.792, 6.126], [-0.43, 9.167, 6.126], [-0.43, 13.543, 6.126], [-4.805, 9.167, 6.126], [-4.805, 13.543, 6.126], [3.946, 9.167, 6.126], [-2.654, 8.328, 6.346], [-2.654, 12.703, 6.346], [-7.03, 8.328, 6.346], [1.721, 3.952, 6.346], [1.721, 8.328, 6.346], [-2.654, 3.952, 6.346], [-1.749, 6.091, 7.622], [-1.749, 10.467, 7.622], [-1.749, 14.842, 7.622], [-6.125, 10.467, 7.622], [2.627, 6.091, 7.622], [2.627, 10.467, 7.622], [-3.975, 6.967, 7.635], [-3.975, 11.342, 7.635], [-3.975, 15.718, 7.635], [0.401, 2.591, 7.635], [0.401, 6.967, 7.635], [0.401, 11.342, 7.635], [-1.778, 8.342, 8.458], [-1.778, 12.717, 8.458], [-6.154, 8.342, 8.458], [-6.154, 12.717, 8.458], [2.598, 8.342, 8.458], [-1.778, 3.966, 8.458], [-3.92, 4.831, 8.503], [-3.92, 9.207, 8.503], [-3.92, 13.583, 8.503], [-8.296, 9.207, 8.503], [0.456, 4.831, 8.503], [0.456, 9.207, 8.503], [-0.453, 7.034, 9.781], [-0.454, 11.397, 9.78], [-4.84, 7.008, 9.789], [-4.848, 11.391, 9.762], [-4.852, 15.781, 9.76], [-0.462, 2.657, 9.777], [-2.587, 6.15, 9.85], [-2.597, 10.513, 9.834], [-2.628, 14.901, 9.879], [-7.001, 10.521, 9.836], [1.762, 6.152, 9.873], [1.785, 10.518, 9.838], [-0.404, 4.792, 10.68], [-0.376, 9.144, 10.669], [-4.81, 4.813, 10.634], [-4.804, 9.153, 10.592], [-4.791, 13.535, 10.639], [-0.369, 0.381, 10.674], [-2.625, 8.276, 10.692], [-2.655, 12.654, 10.659], [-7.02, 8.243, 10.701], [1.709, 3.9, 10.677], [1.741, 8.262, 10.754], [-2.639, 3.941, 10.67], [-1.68, 6.153, 11.998], [-1.696, 10.483, 11.951], [-6.138, 6.124, 12.048], [-6.105, 10.488, 11.918], [2.719, 6.094, 11.978], [-1.669, 1.764, 11.93], [-3.915, 6.982, 12.127], [-3.962, 11.313, 12.044], [-3.961, 15.664, 12.614], [0.418, 2.625, 12.197], [0.491, 7.014, 12.371], [0.446, 11.387, 12.014], [-1.682, 8.36, 12.806], [-1.704, 12.62, 12.725], [-5.968, 8.355, 12.745], [-6.142, 12.652, 12.769], [2.747, 8.423, 12.825], [-1.845, 3.926, 12.838], [-3.983, 4.859, 12.791], [-3.902, 9.208, 12.71], [-3.927, 13.394, 12.818], [-8.138, 9.162, 12.833], [0.467, 4.806, 12.833], [0.552, 9.305, 12.86], [2.259, 15.334, 14.668], [0.037, 11.034, 14.671], [1.024, 18.078, 14.891], [-1.103, 13.738, 14.808], [-4.721, 11.969, 14.776], [-2.616, 16.37, 14.878], [-6.022, 14.574, 14.603], [-3.848, 18.992, 14.859], [-7.389, 17.153, 14.904], [-5.034, 21.559, 14.911], [-0.992, 8.796, 14.868], [1.342, 13.102, 14.88], [-2.392, 11.627, 14.641], [-0.248, 15.977, 14.443], [-3.583, 14.231, 14.871], [-1.446, 18.482, 14.648], [-4.978, 16.768, 14.794], [-2.7, 21.135, 14.82], [-6.29, 19.313, 14.629], [-4.056, 23.758, 14.812], [-0.342, 7.53, 16.78], [1.874, 11.877, 16.762], [-1.651, 10.226, 16.728], [0.557, 14.58, 16.718], [-2.933, 12.821, 16.738], [-0.763, 17.193, 16.71], [-4.285, 15.461, 16.779], [-2.06, 19.819, 16.74], [-5.6, 18.077, 16.744], [-3.363, 22.456, 16.765], [1.643, 16.734, 16.744], [-0.534, 12.375, 16.739], [0.314, 19.395, 16.746], [-1.844, 15.024, 16.753], [-5.345, 13.274, 16.756], [-3.171, 17.655, 16.794], [-6.663, 15.869, 16.757], [-4.476, 20.238, 16.791], [0.74, 9.76, 16.777], [2.949, 14.114, 16.782], [2.301, 15.443, 18.726], [0.113, 11.068, 18.726], [0.988, 18.069, 18.726], [-1.2, 13.693, 18.726], [-4.7, 11.943, 18.726], [-2.513, 16.318, 18.726], [-6.013, 14.568, 18.726], [-3.825, 18.944, 18.726], [-7.326, 17.194, 18.726], [-5.138, 21.569, 18.726], [-0.981, 8.88, 18.726], [1.207, 13.256, 18.726], [-2.294, 11.505, 18.726], [-0.106, 15.881, 18.726], [-3.606, 14.131, 18.726], [-1.419, 18.506, 18.726], [-4.919, 16.756, 18.726], [-2.731, 21.132, 18.726], [-6.232, 19.382, 18.726], [-4.044, 23.757, 18.726], [-0.325, 7.567, 20.718], [1.863, 11.943, 20.718], [-1.638, 10.193, 20.718], [0.55, 14.568, 20.718], [-2.95, 12.818, 20.718], [-0.762, 17.194, 20.718], [-4.263, 15.443, 20.718], [-2.075, 19.819, 20.718], [-5.576, 18.069, 20.718], [-3.388, 22.444, 20.718], [1.644, 16.756, 20.718], [-0.544, 12.38, 20.718], [0.332, 19.382, 20.718], [-1.856, 15.006, 20.718], [-5.357, 13.256, 20.718], [-3.169, 17.631, 20.718], [-6.67, 15.881, 20.718], [-4.482, 20.257, 20.718], [0.769, 9.755, 20.718], [2.957, 14.131, 20.718]]}, "run_times": ["search of a film's placings with PET-MAD (176 atoms): 138 s on 16 vCPUs (AMD EPYC).", "r²SCAN+rVV10 relaxation of a slab, 5 runs (80 to 176 atoms): 39 to 493 s each on 16 vCPUs (AMD EPYC, Intel Xeon)."]}